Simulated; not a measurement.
{"film": "amorphous InGaZnO₄ of low density (4.75 g/cm³)", "defect": "two H in an oxygen vacancy", "series": "Pairs of H in oxygen vacancies in amorphous InGaZnO₄ of low density (4.75 g/cm³), from site to site", "method": "Plane-wave PAW DFT in our DFT code, at the one k-point (¼, ¼, ¼) and at the film's own fixed lattice. r²SCAN found the structures, with the middle of a smooth cutoff at 330 eV in the searches and then at 540 eV. HSE06, DD-PBE0 and HISS are single points at those structures, at 510 eV. DD-PBE0 has 1/ε∞ = 0.337 of exact exchange, by the film's calculated ε∞, and HISS is a double range-separated hybrid. An even number of electrons was relaxed without spin, and then tested for a lower magnetic state in r²SCAN, but in the hybrids only at saddles with a narrow gap. \"HSE06, relaxed\" is no single point, but has each structure converged again in HSE06. At each charge DFT relaxed starting structures about the site, and for a full shell that stayed there a learned potential proposed more. The lowest form at the site was taken, which needn't be the lowest in the cell. Where hops were searched, it then settled, step by step, into any lower minimum that it reaches with its electrons kept, either over less than 0.2 eV or, if that minimum is no hop away, by a way no higher than its lowest hop. Values are for the settled form unless they say otherwise. At charge 0 only forms with both H on metals were searched, and others may lie lower. At +2, which was searched less widely, the pair is H₂, or one H on metal with a hydroxyl near it. A formation energy has the Fermi level at the conduction edge, counts O from ½O₂ and H from ½H₂ at rest, and has Kumagai and Oba's correction for a charge's images. A level (q/q′) is the Fermi level at which those charges tie. Levels are counted from the same method's conduction edge in the perfect cell, with its atoms at rest, so a negative one is in the gap and a positive one in the band. That edge is at Γ, from a 2×2×2 mesh. Electrons that spread over more than a quarter of the atoms are the band's, and give no value. Atoms' shares and charges, lengths and harmonic wavenumbers are r²SCAN's. A free energy adds the ideal gas and three modes for each atom that comes or goes, and no other change in the film's vibrations or edges. To see whether the glass itself had relaxed, each full shell's form was undone, with any missing O put back in the best of up to 25 holes. A form one hop away wasn't, and may include such a gain. It's the end of one of the lowest few hops, and others may end lower. In, Ga and Zn count as bonded to O within 2.65, 2.35 and 2.5 Å, and to H within 2.45, 2.2 and 2.25. A bond to O is broken or made if it passes that by 0.15 Å on both sides. Coordinates are in Å from the O, the vacant site, the H or the middle of two H.", "film's_making": "The film is modelled by 8 cubic, periodic and stoichiometric cells of 168 atoms, with no surface and no hydrogen of their own. A learned potential cooled each from a melt, at 10 K/ps from 1,900 to 700 K, in a swollen box that it then released, which left it less dense, with wider voids. r²SCAN relaxed the cells to zero pressure, though a cube keeps a shear stress of about 1 GPa, and aged them: it put a vacancy (neutral, and +2) or a proton at each O, or a hydride beside each metal atom, relaxed, undid that and relaxed again, and kept any form that was over 0.04 eV lower with no O–O or metal–metal bond. A wider search can still find lower ones. A sputtered or ALD film isn't made so, and its structure may differ.", "known_errors": "At 34 sites r²SCAN's search was repeated with twice the effort and another seed. Of their 60 forms, 49 kept their energy within 0.05 eV. Seven came out lower, by up to 0.4 eV (about 30% of r²SCAN's gap), and four higher, by up to 0.75. Forms in five compositions were relaxed again in cells eight times as large, in r²SCAN at the lower cutoff and with no new search. Some bare vacancies then gave their electrons to the band, and fell by 0.4 to 1.5 eV (30% of r²SCAN's gap or more), so the small cell can hold forms that a film wouldn't. They were all three neutral ones whose filled level lay within 0.3 eV of the conduction edge, three of 13 from there to 0.7, and seven of nine at +1 within 0.6, but none of 13 deeper forms. With electrons kept at the defect, 39 levels moved by 0.05 eV (root mean square; 4% of that gap), and 81 formation energies by 0.06, but 20 others, in which more than five atoms move over 0.5 Å, by 0.18 (15%). At the same structures, 16 r²SCAN levels differed in VASP by 0.04 eV, and 40 formation energies by 0.07 (root mean squares; 3 and 5% of the gap). From each method's conduction edge, 29 levels lay on average 0.57 eV higher in r²SCAN than in the RPA with G₀W₀'s edge, and 0.40 higher in HSE06 (19 and 14% of G₀W₀'s gap). DD-PBE0's and HISS's differed from the RPA's by 2 and 5% of it (root mean squares), though their gaps are 17% wider.", "lab_check": "We found no measured thermodynamic level or formation energy of this defect in an amorphous film, so those and their trends with composition are unchecked. HSE06's gap of amorphous InGaZnO₄ is 21% under measured ones, and DD-PBE0's and HISS's are 8 to 9% over.", "cell": {"atoms": "In24 Ga24 Zn24 O96", "side_Å": 13.77, "film's_density_g/cm³": 4.75}, "site": "cell 5, site 150 (In2Ga), an O that was chosen at random, apart from its cell's others", "that_O_in_the_perfect_film": {"its_metals_(and_how_many_O_each_has)": "Ga at 1.82 Å (4 O), In at 2.06 Å (5 O), In at 2.11 Å (5 O)", "Bader_charge_e": -1.29, "electron's_potential_energy_over_the_mean_at_O_eV": 0.25, "atoms_within_3.5_Å_xyz": "O 0.00 0.00 0.00; Ga -0.47 0.91 -1.50; In -0.46 -1.75 0.98; In 2.01 -0.41 -0.47; O 0.84 -0.01 -2.54; O 1.73 -1.84 1.10; O -1.20 -0.61 2.59; O -1.14 2.42 1.26; O 0.29 2.58 -1.44; O -2.24 0.92 -1.88; O 2.93 1.35 -0.17; Ga -1.51 1.18 2.63; O -1.59 -2.85 -0.42"}, "cell's_gap_eV": {"r²SCAN": 1.6, "HSE06": 2.72, "DD-PBE0": 4.27, "HISS": 3.61, "HSE06, relaxed": 2.77}, "calculated_static_permittivity_in_the_correction": 8.0, "charges": [{"charge": "+2", "starting_structures": "31, of which 2 went to another place or bonding", "hydrogen_is": "one H on metal and a hydroxyl", "hydrogen": [{"nearest_O_Å": 2.592, "its_metals": "Ga at 1.64 Å (3 O), In at 1.97 Å (4 O)", "other_H_Å": 4.176, "Bader_charge_e": -0.47}, {"nearest_O_Å": 0.967, "next_O_Å": 2.73, "between_those_O_Å": 2.85, "nearest_O's_metals": "Ga at 1.92 Å (4 O), Ga at 1.96 Å (4 O)", "other_H_Å": 4.176, "Bader_charge_e": 0.61}], "from_the_chosen_site_Å": 2.36, "film's_change": {"furthest_move": "Zn by 0.90 Å", "move_over_0.5_Å": "1 Zn", "bonds_broken": "1 Zn–O", "bonds_made": "1 Zn–O"}, "atoms_within_3.5_Å_xyz": "O 0.86 -0.74 1.32; Ga 0.58 1.07 1.46; H 1.69 -0.21 -1.20; H -1.69 0.21 1.20; O -1.37 1.00 1.65; O 0.93 2.21 0.07; In 1.56 -1.93 -0.26; Ga 1.55 0.69 -2.57; O -0.19 0.69 -3.04; O 0.42 -3.01 -1.63", "H's_wavenumbers_cm⁻¹": [3748, 1745, 1057, 745, 616, 520], "formation_energy_eV": {"r²SCAN": 2.99, "HSE06": 3.28, "DD-PBE0": 4.62, "HISS": 4.23, "HSE06, relaxed": 3.35}, "of_which_the_images'_correction_in_r²SCAN_eV": 0.61, "to_add_for_a_free_energy_eV": {"for its O, against 0.2 bar of O₂": {"100 °C": -0.4}, "for its H, against 0.05 bar of H₂": {"100 °C": 0.75}, "note": "Those two gases can't be in equilibrium together. In H₂, water sets a far lower potential for O, which wasn't calculated."}}, {"charge": "+1", "starting_structures": "2, of which 1 gave electrons to the conduction band", "hydrogen_is": "two H on metals", "hydrogen": [{"nearest_O_Å": 1.897, "its_metals": "In at 2.28 Å (5 O)", "other_H_Å": 2.524, "Bader_charge_e": -0.09}, {"nearest_O_Å": 2.614, "its_metals": "Ga at 1.64 Å (3 O), In at 2.00 Å (4 O)", "other_H_Å": 2.524, "Bader_charge_e": -0.47}], "from_the_chosen_site_Å": 1.19, "film's_change": {"furthest_move": "In by 0.30 Å"}, "formation_energy_eV": {"r²SCAN": 5.64, "HSE06": 5.87, "DD-PBE0": 6.62, "HISS": 6.55}, "of_which_the_images'_correction_in_r²SCAN_eV": 0.17}, {"charge": "0", "starting_structures": "39", "hydrogen_is": "two H on metals", "hydrogen": [{"nearest_O_Å": 2.487, "its_metals": "In at 1.91 Å (5 O), In at 2.04 Å (5 O)", "other_H_Å": 2.799, "Bader_charge_e": -0.48}, {"nearest_O_Å": 2.641, "its_metals": "Ga at 1.64 Å (3 O), In at 1.98 Å (4 O)", "other_H_Å": 2.799, "Bader_charge_e": -0.47}], "from_the_chosen_site_Å": 1.38, "film's_change": {"furthest_move": "O by 0.42 Å", "bonds_broken": "1 In–O"}, "atoms_within_3.5_Å_xyz": "H 0.28 -1.06 -0.88; H -0.28 1.06 0.88; In -0.44 -0.70 1.78; Ga -0.37 2.03 -0.44; O 1.10 1.29 -1.37; In 2.34 0.60 0.29; O -1.64 -1.84 0.55; O 1.69 -0.69 1.82; In 1.52 -0.91 -2.32; O -2.11 2.00 -0.97; In -0.60 -2.89 -0.93; O 3.05 -0.97 -0.77", "H's_wavenumbers_cm⁻¹": [1731, 1293, 1060, 740, 684, 616], "formation_energy_eV": {"r²SCAN": 4.1, "HSE06": 3.98, "DD-PBE0": 4.06, "HISS": 4.27, "HSE06, relaxed": 3.97}, "a_lower_form_one_hop_away": {"hop": "from two H on metals to H₂", "barrier_in_r²SCAN_eV": 1.31, "formation_energy_eV": {"r²SCAN": 3.85, "HSE06": 3.79, "DD-PBE0": 4.0, "HISS": 4.27, "HSE06, relaxed": 3.79}}, "to_add_for_a_free_energy_eV": {"for its O, against 0.2 bar of O₂": {"100 °C": -0.4}, "for its H, against 0.05 bar of H₂": {"100 °C": 0.61, "250 °C": 0.85}, "note": "Those two gases can't be in equilibrium together. In H₂, water sets a far lower potential for O, which wasn't calculated."}}], "level_(+2/0)_from_the_conduction_edge_eV": {"r²SCAN": 0.56, "HSE06": 0.35, "DD-PBE0": -0.28, "HISS": 0.02, "HSE06, relaxed": 0.31}, "that_level_with_the_lower_forms_one_hop_away_eV": {"r²SCAN": 0.43, "HSE06": 0.25, "DD-PBE0": -0.31, "HISS": 0.02, "HSE06, relaxed": 0.22}, "stable_charge_at_the_conduction_edge,_before_any_hop": {"r²SCAN": "+2", "HSE06": "+2", "DD-PBE0": "0", "HISS": "+2", "HSE06, relaxed": "+2"}, "those_methods_agree_on_it": false, "formation_energy_of_this_site's_vacancy_with_no_H,_before_any_settling_elsewhere,_by_charge_eV": {"+2": {"r²SCAN": 3.66, "HSE06": 3.87, "DD-PBE0": 5.17, "HISS": 4.7, "HSE06, relaxed": 3.93}, "0": {"r²SCAN": 3.46, "HSE06": 3.32, "DD-PBE0": 3.56, "HISS": 3.87, "HSE06, relaxed": 3.32}}, "energy_of_filling_it_from_H₂,_for_each_H,_with_electrons_at_the_conduction_edge_eV": {"from charge 0 to 0": {"r²SCAN": 0.32, "HSE06": 0.33, "DD-PBE0": 0.25, "HISS": 0.2, "HSE06, relaxed": 0.33}, "from charge +2 to 0": {"r²SCAN": 0.22, "HSE06": 0.06, "DD-PBE0": -0.56, "HISS": -0.22, "HSE06, relaxed": 0.02}}, "notes": ["At charge +1, in relaxed HSE06, the electrons lie in the conduction band, so there is no value.", "At charge +1, the program warns of gap_may_close in relaxed HSE06.", "At charge +1, relaxing in HSE06 led to another structure, with a move of 1.4 Å, so that has no value."], "note_on_the_runs": "A run of rough relaxations has up to four, with the time of all and the steps of the longest.", "run_times": ["rough r²SCAN relaxations of a search, in our DFT code, 23 runs (168 to 169 atoms): 52 to 547 s each on 8 vCPUs (AMD EPYC, Intel Xeon).", "relaxations with a learned potential, and not DFT, 2 runs (169 atoms): 7 to 8 s each on one shared H100.", "r²SCAN relaxation and single point, in our DFT code, 4 runs (168 to 169 atoms): 268 to 376 s each on 8 vCPUs (AMD EPYC).", "single points in HSE06, DD-PBE0, HISS, with the search for lower states, in our DFT code, 4 runs (168 to 169 atoms): 46 to 84 s each on one H200.", "HSE06 relaxation and single point, in our DFT code, 4 runs (168 to 169 atoms): 29 to 60 s each on one H200.", "r²SCAN force constants by finite differences, in our DFT code, 3 runs (168 to 169 atoms): 255 to 874 s each on 8 vCPUs (AMD EPYC).", "the molecule O₂ in each method, in our DFT code (2 atoms): 75 s on one H200.", "the molecule H₂ in each method, in our DFT code (2 atoms): 55 s on one H200.", "single points in r²SCAN, HSE06, DD-PBE0, HISS, with the search for lower states, in our DFT code (168 atoms): 198 s on one H200.", "single points in HSE06, with the search for lower states, in our DFT code (168 atoms): 40 s on one H200."]}